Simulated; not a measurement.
{"formula": "Ba2ZnPN", "space_group": "P2_1/m", "property": "electric field gradients and quadrupole couplings", "method": {"name": "r²SCAN+rVV10", "program": "dft", "known_error": "In our tests on 74 crystals, 83 quadrupole couplings of various elements lay typically 10% from the measured ones, and within 25% four times in five, though small ones can be far off."}, "notes": ["The gradients are for atoms at rest. Vzz is the tensor's principal value of largest size. A coupling is the size of eQVzz/h, for the isotope's tabulated quadrupole moment Q (Stone, IAEA, INDC(NDS)-0833, 2021). A site's number counts its element's sites in the structure's order."], "caution": "Some of these results are doubtful; see the notes after them.", "structure": {"cell": {"a": 7.034, "b": 4.08, "c": 9.05, "beta": 108.22}, "sites": [["Ba", "2e", 0.1811, 0.25, 0.3814], ["Ba", "2e", 0.2114, 0.25, 0.9633], ["Zn", "2e", 0.5343, 0.25, 0.7462], ["P", "2e", 0.655, 0.25, 0.3018], ["N", "2e", 0.822, 0.25, 0.827]], "relaxed_in": "r²SCAN+rVV10", "starting_structure": "a calculated one from the Alexandria database"}, "values": {"sites": {"Ba1": {"Vzz_1e21_V_per_m2": 10.2, "asymmetry": 0.01, "isotope": "137Ba", "quadrupole_coupling_size_MHz": 58.1, "highest_NQR_line_MHz": 29.1}, "Ba2": {"Vzz_1e21_V_per_m2": 2.69, "asymmetry": 0.92, "isotope": "137Ba", "quadrupole_coupling_size_MHz": 15.3, "highest_NQR_line_MHz": 8.68}, "Zn": {"Vzz_1e21_V_per_m2": 15.1, "asymmetry": 0.51, "isotope": "67Zn", "quadrupole_coupling_size_MHz": 44.5, "highest_NQR_line_MHz": 12.8}, "P": {"Vzz_1e21_V_per_m2": 2.6, "asymmetry": 0.64}, "N": {"Vzz_1e21_V_per_m2": 2.45, "asymmetry": 0.99, "isotope": "14N", "quadrupole_coupling_size_MHz": 1.21, "highest_NQR_line_MHz": 1.21}}}, "ground_state": {"method": "r²SCAN+rVV10", "program": "dft", "energy_above_hull_meV_per_atom": 30, "magnetic_order": "none"}, "notes_on_the_results": {"notes": ["By Löwdin's projections, N's p orbital along the axis of Vzz holds 1.40 electrons, and the two across it 1.46 each on average. These counts move charge from anions to cations, so they compare only between sites with like neighbours, and to about 0.03 electron. In our tests an imbalance of under 0.2 electron followed the gradient poorly.", "Where the asymmetry is near 1, Vzz's sign and axis say little.", "The remaining notes are on the crystal's structure and ground state.", "At its size, the gap in r²SCAN+rVV10 is typically 20 to 40% too narrow, by our tests, and can be under half the real one."]}, "run_times": {"this_property": ["r²SCAN+rVV10 single point with electric field gradients (10 atoms, 144 k-points): 19 s on 4 vCPUs (AMD EPYC).", "r²SCAN+rVV10 single point (10 atoms, 144 k-points): 33 s on 4 vCPUs (AMD EPYC).", "Together these used 3.5 vCPU-minutes."]}}